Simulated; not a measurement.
{"formula": "LaYAg2", "space_group": "P4/mmm", "property": "magnetic moments under pressure", "method": {"name": "r²SCAN, from cells of slightly less and more volume with the shape and atoms relaxed, at 0 K", "program": "dft", "known_error": "In our tests of r²SCAN on three strongly magnetic metals, the net moment's fall with pressure was within 12% of the measured one in two of them, but three times too small in YFe₂, and in 29 crystals whose d ln m/d ln V was 1 or more, another meta-GGA found no magnetic order in half, and typically differed by a factor of two in the rest."}, "caution": "The crystal's structure or ground state is in some doubt; see the notes after the results.", "values": {"log_moment_slope_with_log_volume": null, "hydrostatic_bulk_modulus_GPa": 62.3}, "structure": {"cell": {"a": 3.678, "c": 7.585}, "sites": [["La", "1a", 0, 0, 0], ["Y", "1b", 0, 0, 0.5], ["Ag", "2h", 0.5, 0.5, 0.2777]], "relaxed_in": "r²SCAN", "starting_structure": "a calculated one from the Alexandria database"}, "ground_state": {"method": "r²SCAN", "program": "dft", "energy_above_hull_meV_per_atom": 6, "magnetic_order": "ferromagnetic", "kind_of_order_is_decided_in_this_method": false}, "notes_on_the_results": {"notes": ["With 2% less and more volume (steps of 0.02 in ln V), and the shape and atoms relaxed, in the same magnetic order, the pressure changes by +1.30 and −1.19 GPa, which is a bulk modulus of 62.3 GPa. Each 1% of volume changes a by 0.38% and c by 0.24%.", "The moments are too weak for a slope, at 0.040 μB per atom. From the squeezed cell to the stretched one, the integral of the spin density's size is 0.041, 0.040 and 0.039 μB per atom.", "The remaining notes are on the crystal's structure and ground state.", "Learned potentials relaxed some other structures of this formula and put them higher, and DFT didn't calculate them, so one may still be lower.", "The magnetic order is undecided, since the lowest states are too close to rank with confidence. DFT often gives a metal weak moments that the real one lacks, so this one's may not be real."]}, "run_times": {"this_property": ["r²SCAN relaxation in a fixed cell, 7 runs (4 atoms, 1,944 k-points, spin-polarised): from 17 s (1 step) to 23 s (3 steps) on 16 vCPUs (AMD EPYC), summing to 2.2 min."]}}